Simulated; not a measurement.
{"formula": "Pd2Au6Al", "space_group": "C2/m", "property": "optical response and colour of a metal", "method": {"name": "r²SCAN", "program": "dft", "known_error": "In our tests on 21 metals, its reflectance near 633 nm missed the measured one by 4 percentage points in the median, but by 19 to 28 in copper, TiN and AuAl₂, and in an earlier test by 38 in VN."}, "notes": ["The spectrum is that of independent particles, without local fields or spin–orbit coupling. The free electrons' damping isn't calculated, but taken as 0.1 eV. The transitions between bands are smeared by 0.1 eV, and their lifetimes, which would smooth peaks and dips, are left out.", "A reflectance is a flat surface's at normal incidence, and the colour is that of its mirror reflection in daylight. They and ε are means over polarisations. The film is free-standing and has that mean ε, and the sunlight is AM1.5G. The sphere is far smaller than the wavelength, and a value for a range is a mean over photon energy.", "r²SCAN puts the filled d bands of Au too high, so any transitions from them begin too low, in a true metal by some tenths of an eV.", "The lowest plasmon is taken as the first energy at which ε₁ rises through zero with an ε₂ under 2, or under 5 if that zero is sharp."], "values": {"unscreened_plasma_energy_of_free_electrons_eV": 6.69, "least_unscreened_plasma_energy_over_polarisations_eV": 6.51, "polarisation_of_plasmon_and_onset": "none, as they are those of the mean ε", "lowest_plasmon_eV": null, "interband_onset_eV": null, "reflectance_percent": {"450 nm": 49, "550 nm": 56, "633 nm": 65, "650 nm": 67}, "permittivity_at_633_nm": {"ε1": -8.2, "ε2": 9.1}, "interband_ε2": {"0.5 eV": 80, "0.75 eV": 34, "1 eV": 19, "1.25 eV": 11, "1.5 eV": 8.6, "2 eV": 8.6, "3 eV": 8.1, "5 eV": 5.3}, "plasmonic_quality_−ε1/ε2_at_633_nm": 0.9, "colour_CIELAB": {"L*": 80, "a*": 3, "b*": 8, "C*": 8}, "sunlight_absorbed_by_an_opaque_piece_percent": 28, "daylight_through_a_10_nm_film_percent": 40, "width_of_hyperbolic_range_eV": 0.0, "absorption_of_a_small_sphere_in_water_um2_per_um3": {"400 to 700 nm": 27, "700 to 1350 nm": 3.4}, "mean_interband_ε2_from_800_to_2500_nm": 24}, "structure": {"cell": {"a": 14.281, "b": 2.955, "c": 7.159, "beta": 99.77}, "sites": [["Pd", "4i", 0.4523, 0, 0.7164], ["Au", "4i", 0.1049, 0, 0.6257], ["Au", "4i", 0.2211, 0, 0.3239], ["Au", "4i", 0.3437, 0, 0.0222], ["Al", "2a", 0, 0, 0]], "relaxed_in": "r²SCAN", "starting_structure": "a calculated one from the Alexandria database"}, "ground_state": {"method": "r²SCAN", "program": "dft", "energy_above_hull_meV_per_atom": 49, "magnetic_order": "none"}, "notes_on_the_results": {"notes": ["The free electrons' plasma energy is 6.69 eV (6.9 at 32° from c, 6.7 along b and 6.5 at 22° from a). The mean ε₁ first rises through zero at 5.08 eV, but with an ε₂ of 5.2 that is too damped to count as a plasmon. The mean ε has no plasmon up to 24 eV.", "The mean ε₂ of the transitions between bands is already over 1 at 0.3 eV, the lowest energy that is looked at, so no onset is given.", "At 633 nm, depending on the polarisation, the reflectance runs from 61 to 70%, a contrast of 9 points.", "The absorption of a small sphere of it in water has no strong, clear peak between 0.5 and 5 eV, but rises to 71 μm² per μm³ by 5 eV. The sphere's plasmon needs ε₁ near −3.5 and a small ε₂.", "From 4.72 eV to 5.47 eV, ε₁ is negative for one polarisation and positive for another, and that is the widest of several such stretches. But to count as hyperbolic it has to be larger in size than ε₂ in both, and no such range is 0.05 eV wide. Within that stretch it comes nearest at 5.14 eV, where ε is −0.23 + 5.1i nearly perpendicular to the ab plane and 0.23 + 5.1i along b."]}, "run_times": {"this_property": ["r²SCAN single point with independent-particle optics (9 atoms, 450 k-points, 134 bands, k·p interpolation between the k-points): 3.2 min on 4 vCPUs (AMD EPYC)."]}}